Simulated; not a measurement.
{"formula": "Ca2Pd4Sn3Ge", "space_group": "P-4m2", "property": "orbital make-up of the electronic states", "method": {"name": "r²SCAN, with Löwdin's projections of the states", "program": "our DFT code", "known_error": "In our tests on 61 crystals, our DFT code and VASP agreed within 0.05 eV on a centre and 1 point on a share nine times in ten, but another choice of orbitals often changes a share by 10 to 60% of itself, and typically moves a centre by 0.1 eV, or by 0.3 for an early metal's d and 0.7 for a metal's p."}, "notes": ["Our DFT code projects the states on free atoms' orbitals, made orthogonal by Löwdin's method, and our own script averages over energy, so counts and shares are approximate.", "A shell's centre is the mean energy of the middle 80% of its filled states, over all its element's atoms, and its marks are the means around their 10% and 90% points. Its count includes its share of the bonds, so a formally empty shell has one too.", "Energies are from the Fermi level, and states are counted down to −12 eV, or −17 for Sn 5s, Sn 5p, Ge 4s and Ge 4p. A shell may have gaps between its marks, so its centre is a mean and needn't be a level. Weight in a distant band can pull a mark far out, and the centre too.", "Densities of states are of both spins, and are converged to about 5%, except beside narrow peaks and in dips. Those at the Fermi level are averaged over about 0.1 eV, so beside a steep edge they take in its tail.", "The rest of the states lies in shells that aren't named, such as most elements' outer s, or in no orbital, as between the atoms. Most metals' empty p shells aren't projected on, so their neighbours' counts and shares take in part of that weight.", "The empty d shell of Ca is projected on for the shares, and not for the counts.", "The d shell of Ca is wide enough to take in part of the neighbours' states, so its weight at the Fermi level can be too high.", "These states are calculated without spin–orbit coupling, which would split Sn 5p."], "structure": {"cell": {"a": 4.456, "c": 10.836}, "sites": [["Ca", "2g", 0, 0.5, 0.2548], ["Pd", "1a", 0, 0, 0], ["Pd", "1b", 0.5, 0.5, 0], ["Pd", "2g", 0, 0.5, 0.6276], ["Sn", "1c", 0.5, 0.5, 0.5], ["Sn", "2g", 0, 0.5, 0.8689], ["Ge", "1d", 0, 0, 0.5]], "relaxed_in": "r²SCAN", "starting_structure": "a calculated one from the Alexandria database"}, "values": {"filled_shells": {"Pd 4d": {"electrons_per_atom": 9.4, "centre_eV": -3.42, "lower_mark_eV": -4.7, "upper_mark_eV": -2.0}, "Sn 5s": {"electrons_per_atom": 1.5, "centre_eV": -7.64, "lower_mark_eV": -9.3, "upper_mark_eV": -2.1}, "Sn 5p": {"electrons_per_atom": 3.0, "centre_eV": -2.91, "lower_mark_eV": -5.3, "upper_mark_eV": -0.4}, "Ge 4s": {"electrons_per_atom": 1.6, "centre_eV": -8.49, "lower_mark_eV": -10.5, "upper_mark_eV": -2.2}, "Ge 4p": {"electrons_per_atom": 3.0, "centre_eV": -3.05, "lower_mark_eV": -6.4, "upper_mark_eV": -0.5}}, "states_at_the_fermi_level_per_eV_per_atom": 0.43, "mean_states_per_eV_per_atom_in_ranges_from_the_fermi_level": {"−1.5 to 0 eV": 0.48, "−0.3 to 0 eV": 0.5, "0 to 0.3 eV": 0.42, "0 to 1.5 eV": 0.39}, "shares_at_the_fermi_level_percent": {"Sn 5p": 37, "Pd 4d": 23, "Ca 3d": 16, "Ge 4p": 10, "Sn 5s": 3, "Ge 4s": 2, "the rest": 8}, "states_at_the_fermi_level_per_eV_per_atom_of_its_element": {"Ca 3d": 0.35, "Pd 4d": 0.25, "Sn 5s": 0.048, "Sn 5p": 0.53, "Ge 4s": 0.076, "Ge 4p": 0.43}}, "ground_state": {"method": "r²SCAN", "program": "our DFT code", "energy_above_hull_meV_per_atom": 45, "magnetic_order": "none"}, "notes_on_the_results": {"notes": ["Within 1.5 eV of the Fermi level the density of states, per eV and atom and averaged over about 0.1 eV, is highest (0.59) at −0.60 eV. Within 1.5 eV of the Fermi level it is lowest (0.28) at +1.25 eV."]}, "run_times": {"this_property": ["Our DFT code, r²SCAN single point with density of states, 2 runs (10 atoms, 256 k-points, 1,350-point k-mesh for the density of states): 34 to 39 s each on 16 vCPUs (AMD EPYC).", "Of these, the runs added for the analysis of the shells (methods run: r²SCAN) used 10 vCPU-minutes.", "Of these, the runs added for the analysis of the Fermi level (methods run: r²SCAN) used 9.1 vCPU-minutes.", "A calculation may also rest on runs that weren't added for it."]}}